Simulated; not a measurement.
{"material": "amorphous Ta₃₆Al₃₅Hf₂₉ oxide", "nominal_atomic_percent": {"Al": 11.65, "Hf": 9.65, "O": 66.72, "Ta": 11.98}, "how_its_cells_were_made": "The learned potential PET-MAD-S 1.6 cooled 6 melts of about 102 atoms (starting temperature 4200 to 4500 K) at 92 to 99 K/ps, with its pressure corrected to DFT's, to 45% of their starting temperature, and then to 300 K in a few ps. VASP, in r²SCAN+rVV10 without spin, then relaxed each glass's atoms and volume at 0 K. Springs kept the hot anions from pairing. So fast a quench leaves more disorder than a real glass has, and the composition may really crystallise or unmix.", "cell": "Number 1 of 6. One cell's values scatter about the glass's.", "atoms_in_the_cell": {"Al": 12, "Hf": 10, "O": 68, "Ta": 12}, "structure": {"method": "A learned potential's quench, last relaxed in r²SCAN+rVV10 by our DFT code.", "cubic_cell_side_angstrom": 10.827, "positions_angstrom": {"Al": [[8.0, 5.55, 4.07], [1.74, 2.45, 8.32], [3.96, 2.79, 5.2], [0.99, 0.98, 5.31], [9.22, 2.68, 0.19], [4.17, 7.43, 2.68], [7.77, 10.61, 0.23], [4.35, 7.73, 7.68], [1.17, 3.11, 0.53], [3.45, 6.12, 5.39], [5.16, 10.51, 10.75], [0.39, 1.17, 2.48]], "Hf": [[6.75, 6.34, 8.83], [0.37, 6.94, 4.85], [7.05, 8.07, 1.56], [7.06, 10.22, 7.73], [10.79, 3.91, 5.11], [10.3, 8.73, 2.16], [9.33, 7.86, 9.72], [2.75, 4.69, 2.65], [10.76, 9.67, 7.39], [1.2, 6.21, 8.05]], "O": [[7.81, 1.31, 7.11], [7.3, 3.97, 4.24], [6.19, 8.31, 7.49], [8.44, 4.14, 0.82], [0.25, 7.76, 6.97], [2.92, 1.35, 5.42], [1.13, 8.71, 0.81], [1.28, 0.46, 0.94], [10.18, 0.59, 8.44], [4.0, 5.99, 3.7], [0.58, 2.34, 6.81], [4.6, 4.54, 1.38], [4.85, 7.16, 9.33], [8.28, 8.82, 3.01], [5.21, 7.23, 1.21], [3.29, 8.93, 2.83], [6.33, 9.92, 1.17], [6.62, 10.47, 9.66], [7.41, 9.69, 5.58], [2.19, 7.28, 5.16], [9.91, 10.8, 2.74], [8.82, 9.26, 8.18], [3.9, 3.21, 3.53], [9.12, 3.09, 9.23], [0.38, 5.36, 6.4], [1.49, 0.1, 3.66], [2.24, 0.56, 8.78], [1.52, 10.44, 6.37], [6.33, 2.82, 1.93], [6.25, 5.23, 10.47], [1.14, 4.81, 1.09], [1.88, 4.3, 8.18], [4.21, 9.9, 5.41], [0.6, 7.14, 2.73], [0.87, 2.61, 9.78], [2.39, 6.68, 10.03], [3.5, 2.43, 7.72], [9.71, 5.39, 4.24], [3.6, 9.71, 10.62], [5.57, 2.32, 5.67], [8.61, 6.51, 8.42], [8.98, 9.37, 0.48], [4.76, 7.21, 5.95], [3.61, 4.39, 5.88], [10.01, 0.17, 5.69], [0.34, 2.17, 4.08], [0.05, 6.45, 9.72], [7.84, 1.08, 4.14], [2.61, 2.82, 1.48], [5.72, 8.16, 3.49], [4.69, 1.34, 0.19], [4.42, 0.74, 2.85], [9.03, 3.23, 6.09], [7.47, 6.76, 5.22], [5.68, 4.95, 7.75], [3.33, 9.13, 7.83], [1.44, 4.83, 4.09], [9.83, 7.14, 0.91], [3.19, 6.29, 7.48], [3.86, 4.47, 9.8], [7.41, 7.57, 10.43], [2.9, 6.54, 1.54], [0.54, 9.19, 9.26], [8.23, 1.36, 0.38], [10.25, 8.73, 4.41], [7.33, 6.05, 2.48], [10.58, 2.48, 1.38], [5.21, 0.23, 7.54]], "Ta": [[4.12, 6.08, 10.76], [3.88, 4.31, 7.89], [3.41, 0.04, 7.17], [3.32, 10.43, 3.85], [6.27, 8.12, 5.28], [4.5, 2.33, 1.75], [7.36, 2.43, 5.31], [8.91, 10.25, 4.31], [6.77, 4.57, 1.34], [1.81, 10.18, 10.4], [9.51, 2.11, 7.75], [0.96, 6.68, 0.67]]}}, "density": {"method": "The volume that VASP's r²SCAN+rVV10 gave after the learned potential's quench.", "known_error": "It was 4% from the measured density (root mean square) in 45 oxide glasses and dense films.", "g_per_cm3": 7.02}, "thermal_conductivity": {"method": "Calculated by the harmonic theory of Allen and Feldman, in r²SCAN+rVV10 without spin, by our plane-wave PAW DFT code. That relaxed the cell's atoms again at its volume, to 0.003 eV/Å, and found its force constants by perturbation theory, at 500 eV and Γ. They were interpolated to 4×4×4 wavevectors, with the long-ranged forces of the Born charges. A mode's diffusivity sums its couplings to the others by the heat flux, and we gave that sum's delta function a Gaussian's standard deviation of 1.2 meV, which is four spacings of the lower half of the modes. The modes have Bose–Einstein statistics, and the structure is frozen at every temperature. Anharmonicity, the long free paths of sound waves, any electrons' heat and a film's interfaces are left out.", "known_error": "It usually reads low, and it failed its check on films. For about 55 bulk oxide glasses at room temperature, it gave a median 0.8 of the measured value, and 0.65 to 1.1 for eight in ten. About a quarter of those were measured as diffusivities, which we multiplied by our own heat capacities. For 19 oxide and nitride films the median was 0.8 too, but that range was 0.5 to 1.6, and it predicted the changes between one laboratory's films no better than assuming none. In–Zn and In–Ga–Zn oxides read 0.45 to 0.75, and no oxide of Hf or Zr could be checked. Other temperatures are nearly unchecked, and the cold values can be much lower still, as Si₃N₄'s was at 100 K.", "at_300_k_w_per_m_k": 0.764, "along_x_y_and_z_at_300_k_w_per_m_k": [0.744, 0.763, 0.784], "by_temperature_w_per_m_k": {"100 K": 0.353, "150 K": 0.501, "200 K": 0.615, "250 K": 0.7, "300 K": 0.764, "400 K": 0.847, "500 K": 0.895, "600 K": 0.924}}, "dielectric_response": {"method": "Perturbation theory in r²SCAN+rVV10 by our DFT code, on a shifted 2×2×2 mesh, with the ions' part from the harmonic modes at Γ. One soft mode can dominate that part in a cell.", "known_error": "These weren't themselves checked against measurements. In 356 oxide cells both constants were a median 2% above those of a method in VASP, whose static constant erred by about 25% against measured oxides. That one was 1.6 to 1.8 times too high for five of nine films with much La or Zr, and only 0.4 to 0.6 of the four highest measured constants, those of Nb₂O₅, SrTa₂O₆, LaLuO₃ and a bismuth borate.", "electronic_dielectric_constant": 3.84, "static_dielectric_constant": 16.0, "mean_born_charges_e": {"Al": 3.13, "Hf": 4.98, "O": -2.26, "Ta": 5.51}}, "run_times": ["r²SCAN+rVV10 relaxation, perturbation theory with a field and Allen–Feldman sums in our DFT code (102 atoms): 643 s on 16 vCPUs (AMD EPYC)."]}